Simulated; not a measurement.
{"formula": "Ag2PSe4", "space_group": "Cmcm", "property": "orbital make-up of the electronic states", "method": {"name": "r²SCAN, with Löwdin's projections of the states", "program": "our DFT code", "known_error": "In our tests on 61 crystals, our DFT code and VASP agreed within 0.05 eV on a centre and 1 point on a share nine times in ten, but another choice of orbitals often changes a share by 10 to 60% of itself, and typically moves a centre by 0.1 eV, or by 0.3 for an early metal's d and 0.7 for a metal's p."}, "notes": ["Our DFT code projects the states on free atoms' orbitals, made orthogonal by Löwdin's method, and our own script averages over energy, so counts and shares are approximate.", "A shell's centre is the mean energy of the middle 80% of its filled states, over all its element's atoms, and its marks are the means around their 10% and 90% points. Its count includes its share of the bonds, so a formally empty shell has one too.", "Energies are from the Fermi level, and states are counted down to −12 eV, or −17 for P 3p and Se 4p. A shell may have gaps between its marks, so its centre is a mean and needn't be a level. Weight in a distant band can pull a mark far out, and the centre too.", "Densities of states are of both spins, and are converged to about 5%, except beside narrow peaks and in dips. Those at the Fermi level are averaged over about 0.1 eV, so beside a steep edge they take in its tail.", "The rest of the states lies in shells that aren't named, such as most elements' outer s, or in no orbital, as between the atoms. Most metals' empty p shells aren't projected on, so their neighbours' counts and shares take in part of that weight.", "These states are calculated without spin–orbit coupling, which would split Se 4p."], "values": {"filled_shells": {"Ag 4d": {"electrons_per_atom": 9.8, "centre_eV": -3.62, "lower_mark_eV": -4.7, "upper_mark_eV": -2.2}, "P 3p": {"electrons_per_atom": 3.0, "centre_eV": null, "lower_mark_eV": null, "upper_mark_eV": -3.1}, "Se 4p": {"electrons_per_atom": 4.5, "centre_eV": -2.62, "lower_mark_eV": -6.0, "upper_mark_eV": -0.4}}, "states_at_the_fermi_level_per_eV_per_atom": 0.55, "mean_states_per_eV_per_atom_in_ranges_from_the_fermi_level": {"−1.5 to 0 eV": 0.81, "−0.3 to 0 eV": 0.74, "0 to 0.3 eV": 0.31, "0 to 1.5 eV": 0.096}, "shares_at_the_fermi_level_percent": {"Se 4p": 86, "Ag 4d": 10, "P 3p": 1, "the rest": 3}, "states_at_the_fermi_level_per_eV_per_atom_of_its_element": {"Ag 4d": 0.2, "P 3p": 0.026, "Se 4p": 0.83}}, "structure": {"cell": {"a": 7.322, "b": 12.549, "c": 7.362}, "sites": [["Ag", "8g", 0.2069, 0.1707, 0.25], ["P", "4c", 0, 0.878, 0.25], ["Se", "8f", 0, 0.2517, 0.5301], ["Se", "8g", 0.2436, 0.4626, 0.25]], "relaxed_in": "r²SCAN", "starting_structure": "a calculated one from the Alexandria database"}, "ground_state": {"method": "r²SCAN", "program": "our DFT code", "energy_above_hull_meV_per_atom": 102, "magnetic_order": "none"}, "notes_on_the_results": {"notes": ["Part of P 3p lies far down, among the s bands, which pull its lower mark down to −13.3 eV, and can pull its centre too, which comes out at −6.59 eV, so neither is given as a value.", "Within 1.5 eV of the Fermi level the density of states, per eV and atom and averaged over about 0.1 eV, is highest (1.15) at −0.75 eV. It stays above half of that from −1.23 to −0.03 eV. Within 1.5 eV of the Fermi level it is lowest (0.000) at +1.25 eV."]}, "run_times": {"this_property": ["Our DFT code, r²SCAN single point with density of states (14 atoms, 180 k-points, 1,089-point k-mesh for the density of states): 42 s on 16 vCPUs (AMD EPYC)."]}}